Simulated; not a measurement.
{"series": "Ions by the loss of Cl from ZrCl₃₋ₙ(NMe2)ₙ, in the gas", "what_changes": "the number of Cl ligands that NMe2 replaces, n", "about": "These values are gathered from the members' own records, and the series may have further members that aren't given here. A pair of members is compared in the methods that have both. The methods disagree on it if two put it in opposite orders, each by more than any stated margin, and it's otherwise too close to tell if one is within that margin. Signs are counted likewise. A percentage is null where the mean size is within the margin. Agreement between methods doesn't show that they're right.", "quantities": [{"quantity": "the threshold at 0 K of dissociative attachment, with the electron on what is lost, in eV", "methods_and_checks": ["A threshold is the least energy that an electron has to bring for the parts at rest, with no barrier or resonance calculated, and a negative one means that the step gives out energy. Single points in PySCF, in a triple-zeta basis with diffuse functions (quadruple zeta for CCSD(T)), on ωB97X-D3(BJ) structures, with a shared spin–orbit shift and, unless the value is vertical, zero-point energy. A member may never have been made. Each ion has the lowest form that any start reached. Other isomers weren't searched for, and may lie lower. Thresholds of attachment aren't checked against measurements."], "members": [{"member": "e⁻ + ZrCl3 → ZrCl2 + Cl⁻", "ωB97M-V": 1.68, "PBE0-D3(BJ)": 1.69, "r²SCAN-D4": 1.72, "B2GP-PLYP-D3(BJ)": 1.78, "CCSD(T)": 1.76}, {"member": "e⁻ + ZrCl2(NMe2) → ZrCl(NMe2) + Cl⁻", "note": "The methods disagree on the spin of ZrCl(NMe2): the singlet is lower in ωB97M-V, by up to 0.02 eV. The relaxed ZrCl(NMe2) is taken as the triplet in every method.", "ωB97M-V": 1.9, "PBE0-D3(BJ)": 1.85, "r²SCAN-D4": 1.85, "B2GP-PLYP-D3(BJ)": 1.98, "CCSD(T)": 1.97}, {"member": "e⁻ + ZrCl(NMe2)2 → Zr(NMe2)2 + Cl⁻", "note": "The methods disagree on the spin of Zr(NMe2)2: the triplet is lower in r²SCAN-D4, by up to 0.03 eV. The relaxed Zr(NMe2)2 is taken as the singlet in every method. In ωB97M-V, Zr(NMe2)2 is a mixture of spins (⟨S²⟩ is 0.52, against 0.00 for a pure singlet), and no energy is corrected for that.", "ωB97M-V": 1.87, "PBE0-D3(BJ)": 1.93, "r²SCAN-D4": 1.92, "B2GP-PLYP-D3(BJ)": 2.04}], "agreement": {"margin": 0.05, "all methods": {"on_each_member's_sign": {"agree": 3, "disagree": 0}, "on_each_pair's_order": {"agree": 2, "disagree": 0, "too_close_to_tell": 1}}, "PBE0-D3(BJ) against ωB97M-V": {"on_each_member's_sign": {"agree": 3, "disagree": 0}, "on_each_pair's_order": {"agree": 2, "disagree": 0, "too_close_to_tell": 1}, "mean_difference": 0.00667, "mean_absolute_difference_as_percent_of_the_mean_size": 2.2, "mean_absolute_difference_in_changes_between_members_as_percent_of_their_mean_size": 50.0}, "r²SCAN-D4 against ωB97M-V": {"on_each_member's_sign": {"agree": 3, "disagree": 0}, "on_each_pair's_order": {"agree": 2, "disagree": 0, "too_close_to_tell": 1}, "mean_difference": 0.0133, "mean_absolute_difference_as_percent_of_the_mean_size": 2.6, "mean_absolute_difference_in_changes_between_members_as_percent_of_their_mean_size": 45.5}, "B2GP-PLYP-D3(BJ) against ωB97M-V": {"on_each_member's_sign": {"agree": 3, "disagree": 0}, "on_each_pair's_order": {"agree": 2, "disagree": 0, "too_close_to_tell": 1}, "mean_difference": 0.117, "mean_absolute_difference_as_percent_of_the_mean_size": 6.4, "mean_absolute_difference_in_changes_between_members_as_percent_of_their_mean_size": 40.9}, "CCSD(T) against ωB97M-V": {"on_each_member's_sign": {"agree": 2, "disagree": 0}, "on_each_pair's_order": {"agree": 1, "disagree": 0}, "mean_difference": 0.075, "mean_absolute_difference_as_percent_of_the_mean_size": 4.2, "mean_absolute_difference_in_changes_between_members_as_percent_of_their_mean_size": 4.5}}}, {"quantity": "the threshold at 0 K of dissociative ionisation, in eV", "methods_and_checks": ["A threshold is the least energy that an electron has to bring for the parts at rest, with no barrier or resonance calculated, and a negative one means that the step gives out energy. Single points in PySCF, in a triple-zeta basis with diffuse functions (quadruple zeta for CCSD(T)), on ωB97X-D3(BJ) structures, with a shared spin–orbit shift and, unless the value is vertical, zero-point energy. A member may never have been made. Each ion has the lowest form that any start reached. Other isomers weren't searched for, and may lie lower. The check that follows covers only the members that are marked as within it. On 16 measured thresholds of dissociative ionisation (of halomethanes, three hydrides and three carbonyls), ωB97M-V is off by a mean of 0.25 eV (2.1%), which passes the limit of 3% that was set beforehand, as do its trends."], "members": [{"member": "e⁻ + ZrCl3 → ZrCl2⁺ + Cl + 2 e⁻", "ωB97M-V": 12.47, "PBE0-D3(BJ)": 12.44, "r²SCAN-D4": 12.49, "B2GP-PLYP-D3(BJ)": 12.52, "CCSD(T)": 12.54}, {"member": "e⁻ + ZrCl2(NMe2) → ZrCl(NMe2)⁺ + Cl + 2 e⁻", "ωB97M-V": 11.62, "PBE0-D3(BJ)": 11.56, "r²SCAN-D4": 11.58, "B2GP-PLYP-D3(BJ)": 11.61, "CCSD(T)": 11.64}, {"member": "e⁻ + ZrCl(NMe2)2 → Zr(NMe2)2⁺ + Cl + 2 e⁻", "ωB97M-V": 10.94, "PBE0-D3(BJ)": 10.86, "r²SCAN-D4": 10.91, "B2GP-PLYP-D3(BJ)": 10.87}], "agreement": {"margin": 0.05, "all methods": {"on_each_member's_sign": {"agree": 3, "disagree": 0}, "on_each_pair's_order": {"agree": 3, "disagree": 0}}, "PBE0-D3(BJ) against ωB97M-V": {"on_each_member's_sign": {"agree": 3, "disagree": 0}, "on_each_pair's_order": {"agree": 3, "disagree": 0}, "mean_difference": -0.0567, "mean_absolute_difference_as_percent_of_the_mean_size": 0.5, "mean_absolute_difference_in_changes_between_members_as_percent_of_their_mean_size": 3.3}, "r²SCAN-D4 against ωB97M-V": {"on_each_member's_sign": {"agree": 3, "disagree": 0}, "on_each_pair's_order": {"agree": 3, "disagree": 0}, "mean_difference": -0.0167, "mean_absolute_difference_as_percent_of_the_mean_size": 0.3, "mean_absolute_difference_in_changes_between_members_as_percent_of_their_mean_size": 3.9}, "B2GP-PLYP-D3(BJ) against ωB97M-V": {"on_each_member's_sign": {"agree": 3, "disagree": 0}, "on_each_pair's_order": {"agree": 3, "disagree": 0}, "mean_difference": -0.01, "mean_absolute_difference_as_percent_of_the_mean_size": 0.4, "mean_absolute_difference_in_changes_between_members_as_percent_of_their_mean_size": 7.8}, "CCSD(T) against ωB97M-V": {"on_each_member's_sign": {"agree": 2, "disagree": 0}, "on_each_pair's_order": {"agree": 1, "disagree": 0}, "mean_difference": 0.045, "mean_absolute_difference_as_percent_of_the_mean_size": 0.4, "mean_absolute_difference_in_changes_between_members_as_percent_of_their_mean_size": 5.9}}}, {"quantity": "the threshold at 0 K of dissociative attachment, with the electron on what remains, in eV", "methods_and_checks": ["A threshold is the least energy that an electron has to bring for the parts at rest, with no barrier or resonance calculated, and a negative one means that the step gives out energy. Single points in PySCF, in a triple-zeta basis with diffuse functions (quadruple zeta for CCSD(T)), on ωB97X-D3(BJ) structures, with a shared spin–orbit shift and, unless the value is vertical, zero-point energy. A member may never have been made. Each ion has the lowest form that any start reached. Other isomers weren't searched for, and may lie lower. Thresholds of attachment aren't checked against measurements."], "members": [{"member": "e⁻ + ZrCl3 → ZrCl2⁻ + Cl", "ωB97M-V": 3.72, "PBE0-D3(BJ)": 3.95, "r²SCAN-D4": 3.96, "B2GP-PLYP-D3(BJ)": 3.82, "CCSD(T)": 3.7}, {"member": "e⁻ + ZrCl2(NMe2) → ZrCl(NMe2)⁻ + Cl", "ωB97M-V": 4.57, "PBE0-D3(BJ)": 4.67, "r²SCAN-D4": 4.72, "B2GP-PLYP-D3(BJ)": 4.65, "CCSD(T)": 4.49}, {"member": "e⁻ + ZrCl(NMe2)2 → Zr(NMe2)2⁻ + Cl", "note": "In the reference determinant of B2GP-PLYP-D3(BJ), Zr(NMe2)2⁻ is a mixture of spins (⟨S²⟩ is 0.98, against 0.75 for a pure doublet), which makes B2GP-PLYP-D3(BJ) less sure.", "ωB97M-V": 5.1, "PBE0-D3(BJ)": 5.14, "r²SCAN-D4": 5.18, "B2GP-PLYP-D3(BJ)": 5.22}], "agreement": {"margin": 0.05, "all methods": {"on_each_member's_sign": {"agree": 3, "disagree": 0}, "on_each_pair's_order": {"agree": 3, "disagree": 0}}, "PBE0-D3(BJ) against ωB97M-V": {"on_each_member's_sign": {"agree": 3, "disagree": 0}, "on_each_pair's_order": {"agree": 3, "disagree": 0}, "mean_difference": 0.123, "mean_absolute_difference_as_percent_of_the_mean_size": 2.8, "mean_absolute_difference_in_changes_between_members_as_percent_of_their_mean_size": 13.8}, "r²SCAN-D4 against ωB97M-V": {"on_each_member's_sign": {"agree": 3, "disagree": 0}, "on_each_pair's_order": {"agree": 3, "disagree": 0}, "mean_difference": 0.157, "mean_absolute_difference_as_percent_of_the_mean_size": 3.5, "mean_absolute_difference_in_changes_between_members_as_percent_of_their_mean_size": 11.6}, "B2GP-PLYP-D3(BJ) against ωB97M-V": {"on_each_member's_sign": {"agree": 3, "disagree": 0}, "on_each_pair's_order": {"agree": 3, "disagree": 0}, "mean_difference": 0.1, "mean_absolute_difference_as_percent_of_the_mean_size": 2.2, "mean_absolute_difference_in_changes_between_members_as_percent_of_their_mean_size": 2.9}, "CCSD(T) against ωB97M-V": {"on_each_member's_sign": {"agree": 2, "disagree": 0}, "on_each_pair's_order": {"agree": 1, "disagree": 0}, "mean_difference": -0.05, "mean_absolute_difference_as_percent_of_the_mean_size": 1.2, "mean_absolute_difference_in_changes_between_members_as_percent_of_their_mean_size": 7.1}}}]}